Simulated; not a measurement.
{"film": "phosphosilicate glass with one P to eight Si", "guest": "Au", "method": "Plane-wave PAW DFT in our DFT code, at Γ, in fixed periodic cells with one added atom of the guest. Many starts were proposed by a learned potential, and r²SCAN found every structure here, with a cutoff of 330 eV, coarse grids and a held total spin. Energies are single points at those structures, with a free spin and the program's search for lower electronic states, in r²SCAN, r²SCAN+rVV10 and PBEsol at 570 eV, and in HSE06 and DD-PBE0 at 510 eV. (The cutoffs are smooth, and the program's warnings quote their upper ends, 10% higher.) Another method may prefer another site, spin or path than r²SCAN's. DD-PBE0 is PBE0 with 1/ε∞ of exact exchange, here 0.46. A full shell with a wide gap was tested for a magnetic state only in r²SCAN. There is no spin–orbit coupling, and no thermal or zero-point term. A cell's highest filled and lowest empty Kohn–Sham levels are given where they lie at the guest, shifted for its images, which can put them outside the gap.", "cells": "The film is modelled by 5 periodic cells, with no surface, which were chosen from 12 for a low energy and a wide gap. Each was built from chosen groups, with no dangling bond, by Wooten, Winer and Weaire's bond switching on our own rough springs, at a chosen 2.2 g/cm³, so its chemistry is assumed, and a deposited film has more defects. The learned potential PET-MAD-S 1.6 then relaxed each, with or without a brief anneal, and kept whichever of 50 or more local disturbances lowered it, and r²SCAN+rVV10 relaxed it to zero stress. This record uses 3 of them.", "check_against_measurements": "We found no measured energy of solution or charge level to check these against. Ten ions' bonds in silica, two silicate glasses and As₂Se₃ were a mean of 3.7% from those in X-ray absorption, and mostly too long, which missed our mark of 3%. The measured ions have compensating charges nearby, which these lack, and six are in a glass of another composition.", "known_errors": "Cells scatter by a median 0.14 eV, and in 10 trials another seed's first search moved the stablest energy by a mean of 0.15 eV (each about 6% of a typical one), and at worst by 0.65 eV. In cells four times as large, 9 energies at charge +1 moved by a mean of 0.02 eV (about 1%), 16 at +2 by 0.10 eV (2%), and 10 at higher charges by 0.25 eV (5%), and at worst by 0.53 eV. About a tenth of charged sites have a potential that is centred away from the guest, and can be further off. VASP's r²SCAN, at the same structures, differed from 21 energies of solution by a mean of 0.04 eV (1.5%). A search twice as hard found a site over 0.1 eV lower for 16 of 81 charges, and ended that much higher for 3. Real films have rarer and deeper sites, and other defects, than a few small cells do, and their density may differ.", "film_alone": {"atoms_in_a_cell": {"Si": 32, "P": 4, "O": 74}, "density_g_per_cm3": 2.31, "r²SCAN_permittivity_at_Γ_as_a_median_of_three_cells": {"static": 4.0, "optical": 2.19}, "gap_at_Γ_eV": {"r²SCAN": 6.0, "r²SCAN+rVV10": 5.88, "PBEsol": 5.3, "HSE06": 7.1, "DD-PBE0": 10.04}}, "definitions": "An energy of solution is that of moving one atom from its own crystal (fcc Au, relaxed in each semilocal method on a dense mesh), or from the vacuum, to the lowest site found in a cell. Any electrons go to or from the middle of that method's gap. A real contact sets another Fermi level, and each eV higher adds the charge × 1 eV, so a negative energy needn't mean that the metal dissolves. A charge is the whole cell's, and needn't be the guest's oxidation state. Its images are corrected by Kumagai and Oba's scheme. Charges from −1 to +3 were tried. A learned potential relaxed over 100 starts in a cell, in its voids and its bonds, and at each charge r²SCAN relaxed the lowest few and some others. The guest replaces no atom, so a slow reaction with the film could end lower. A charge has values only if r²SCAN leaves no loose electron, hole or spin in the film in at least half of the cells, though the film's own bonds may take up or give a pair of electrons. A level under 0 or over the gap lies in a band. Two of the film's atoms count as bonded up to 0.33 Å over their covalent radii's sum, unless both are Si, Ge, B or P and they share two or more N, O or C neighbours. A bond is listed as broken or made only if their distance also changes by over 0.5 Å, and a metal's contacts with metals, Si or Ge aren't listed.", "stablest_charge_at_mid-gap": {"r²SCAN": "+1", "r²SCAN+rVV10": "+1", "PBEsol": "+1", "HSE06": "+1", "DD-PBE0": "+1"}, "its_mean_energy_of_solution_eV": {"from_its_crystal": {"r²SCAN": 2.56, "r²SCAN+rVV10": 2.51, "PBEsol": 2.72}, "from_the_free_atom": {"r²SCAN": -0.87, "r²SCAN+rVV10": -1.31, "PBEsol": -1.01, "HSE06": -0.66, "DD-PBE0": -1.04}}, "references'_moments_μB": {"the_free_atom": 1.0}, "mean_charge_levels_over_the_valence_edge_eV": {"r²SCAN": {"+3/+2": -1.52, "+2/+1": -0.49, "+1/−1": 3.36}, "r²SCAN+rVV10": {"+3/+2": -1.51, "+2/+1": -0.48, "+1/−1": 3.35}, "PBEsol": {"+3/+2": -1.47, "+2/+1": -0.61, "+1/−1": 2.96}, "HSE06": {"+3/+2": -0.81, "+2/+1": 0.24, "+1/−1": 4.32}, "DD-PBE0": {"+3/+2": 0.73, "+2/+1": 1.9, "+1/0": 6.21, "0/−1": 6.35}}, "methods_agree_on": {"the_stablest_charge": true, "the_sign_from_its_crystal": true, "the_sign_from_the_free_atom": true}, "by_charge": {"−1": {"mean_from_its_crystal_eV": {"r²SCAN": 3.27, "r²SCAN+rVV10": 3.33, "PBEsol": 3.33}, "mean_from_the_free_atom_eV": {"r²SCAN": -0.16, "r²SCAN+rVV10": -0.49, "PBEsol": -0.4, "HSE06": 0.87, "DD-PBE0": 1.48}, "r²SCAN_lowest_sites": {"cell 1": {"from_its_crystal_eV": 3.46, "charge_correction_in_that_eV": 0.37, "film's_bonds_changed": "none", "neighbours_Å": "Si 2.30, O 2.61", "guest's_Bader_charge_e": -0.62, "cell's_moment_μB": 0, "highest_filled_level": {"over_the_film's_valence_edge_eV": 2.81, "share_on_the_guest": 0.59}, "atoms_within_3.6_Å_of_the_guest_xyz": "Si 2.04 0.51 0.92; O -2.40 1.00 -0.24; O 1.59 2.19 1.00; O 2.51 -1.24 0.87; Si -2.24 1.66 1.23; O 1.76 -2.22 -1.29; O -1.01 2.68 1.40; O -2.35 0.48 2.33; O 1.02 1.52 -2.81; O 2.20 0.34 2.60; O -1.65 1.37 -2.68; Si 0.50 3.31 1.24; O 3.46 0.87 0.15"}, "cell 2": {"from_its_crystal_eV": 3.5, "charge_correction_in_that_eV": 0.44, "film's_bonds_changed": "none", "neighbours_Å": "Si 2.34", "guest's_Bader_charge_e": -0.62, "cell's_moment_μB": 0, "highest_filled_level": {"over_the_film's_valence_edge_eV": 3.34, "share_on_the_guest": 0.67}, "atoms_within_3.6_Å_of_the_guest_xyz": "Si -0.90 1.78 1.22; O 0.76 2.25 1.50; O -2.49 1.38 0.54; O -0.34 0.42 -3.00; O 1.83 -1.35 2.27; O -2.72 0.30 -1.71; O -1.35 1.29 2.75"}, "cell 3": {"from_its_crystal_eV": 2.85, "charge_correction_in_that_eV": 0.25, "film's_bonds_changed": {"broken": {"P–O": 1}, "made": {"Si–O": 2}}, "neighbours_Å": "O 2.17, P 2.17", "guest's_Bader_charge_e": 0.02, "cell's_moment_μB": 0, "highest_filled_level": {"over_the_film's_valence_edge_eV": 1.5, "share_on_the_guest": 0.52}, "atoms_within_3.6_Å_of_the_guest_xyz": "O 0.80 1.20 1.62; P -0.72 -0.99 -1.80; Si -0.27 2.47 1.57; O 0.08 -0.49 -2.98; O -0.68 2.96 0.10; O -0.48 -2.56 -1.63; O -2.23 -0.81 -2.05; Si 1.54 0.23 2.76; O -1.61 1.87 2.23; O 0.48 -0.88 3.24; O 1.38 1.67 -2.65; O 2.77 -0.50 2.03; O 2.44 -2.48 0.28; O -1.66 -3.04 0.80"}}}, "0": {"mean_from_its_crystal_eV": {"r²SCAN": 3.06, "r²SCAN+rVV10": 3.09, "PBEsol": 3.48}, "mean_from_the_free_atom_eV": {"r²SCAN": -0.37, "r²SCAN+rVV10": -0.73, "PBEsol": -0.25, "HSE06": 0.11, "DD-PBE0": 0.15}, "r²SCAN_lowest_sites": {"cell 1": {"from_its_crystal_eV": 3.06, "film's_bonds_changed": "none", "neighbours_Å": "none (the nearest is O at 3.09)", "guest's_Bader_charge_e": 0.03, "cell's_moment_μB": 1.0, "guest's_Hirshfeld_moment_μB": 0.77, "highest_filled_level": {"over_the_film's_valence_edge_eV": 1.86, "share_on_the_guest": 0.75}, "lowest_empty_level": {"over_the_film's_valence_edge_eV": 2.95, "share_on_the_guest": 0.74}, "atoms_within_3.6_Å_of_the_guest_xyz": "O -1.49 -2.00 1.83; O 0.63 2.98 0.85; O 2.39 -1.01 -2.06; O 0.24 -0.34 -3.32; O 0.11 -3.43 0.30; O -1.48 3.04 -0.71; O -3.25 1.26 0.11; Si -0.22 -3.01 1.83"}, "cell 2": {"from_its_crystal_eV": 3.06, "film's_bonds_changed": "none", "neighbours_Å": "O 2.31", "guest's_Bader_charge_e": -0.0, "cell's_moment_μB": 1.0, "guest's_Hirshfeld_moment_μB": 0.66, "highest_filled_level": {"over_the_film's_valence_edge_eV": 3.27, "share_on_the_guest": 0.64}, "lowest_empty_level": {"over_the_film's_valence_edge_eV": 4.41, "share_on_the_guest": 0.61}, "atoms_within_3.6_Å_of_the_guest_xyz": "O 1.53 -1.41 1.00; O -2.93 0.68 0.28; O 0.55 -0.81 -2.99; O -1.59 2.47 -1.13; O 2.49 0.71 -2.14; P 1.25 -2.69 1.66; Si 1.21 0.64 -3.12; O 0.07 2.70 2.12; Si -2.92 1.58 -1.07; O 0.03 1.74 -3.07"}, "cell 3": {"from_its_crystal_eV": 3.05, "film's_bonds_changed": "none", "neighbours_Å": "none (the nearest is O at 3.10)", "guest's_Bader_charge_e": 0.03, "cell's_moment_μB": 1.0, "guest's_Hirshfeld_moment_μB": 0.77, "highest_filled_level": {"over_the_film's_valence_edge_eV": 1.91, "share_on_the_guest": 0.76}, "lowest_empty_level": {"over_the_film's_valence_edge_eV": 3.01, "share_on_the_guest": 0.74}, "atoms_within_3.6_Å_of_the_guest_xyz": "O -1.37 2.77 -0.20; O 0.37 1.85 2.69; O 2.42 -1.59 -1.75; O -1.82 1.58 -2.43; O 3.38 0.53 -0.51; O 0.75 -3.30 -0.89; O -0.86 -0.76 -3.34; O 2.76 0.87 2.04; O 0.84 -0.58 3.40"}}}, "+1": {"mean_from_its_crystal_eV": {"r²SCAN": 2.56, "r²SCAN+rVV10": 2.51, "PBEsol": 2.72}, "mean_from_the_free_atom_eV": {"r²SCAN": -0.87, "r²SCAN+rVV10": -1.31, "PBEsol": -1.01, "HSE06": -0.66, "DD-PBE0": -1.04}, "r²SCAN_lowest_sites": {"cell 1": {"from_its_crystal_eV": 2.69, "charge_correction_in_that_eV": 0.37, "film's_bonds_changed": "none", "neighbours_Å": "O 1.99, O 2.06", "guest's_Bader_charge_e": 0.53, "cell's_moment_μB": 0, "highest_filled_level": {"over_the_film's_valence_edge_eV": -0.57, "share_on_the_guest": 0.75}, "lowest_empty_level": {"over_the_film's_valence_edge_eV": 4.4, "share_on_the_guest": 0.36}, "atoms_within_3.6_Å_of_the_guest_xyz": "O 1.53 0.10 -1.28; O -1.49 0.09 1.42; P 1.33 1.15 -2.34; Si -0.77 0.73 2.79; Si -2.48 -1.28 1.23; O 0.67 0.07 3.01; O 0.66 2.46 -1.85; O -2.90 -1.45 -0.32; O 2.45 -1.34 1.73; O 0.97 3.10 0.62; O -0.53 2.30 2.42; O -1.53 -2.40 1.84; O 0.39 0.69 -3.46"}, "cell 2": {"from_its_crystal_eV": 2.49, "charge_correction_in_that_eV": 0.36, "film's_bonds_changed": "none", "neighbours_Å": "O 2.04, O 2.11", "guest's_Bader_charge_e": 0.57, "cell's_moment_μB": 0, "highest_filled_level": {"over_the_film's_valence_edge_eV": -0.48, "share_on_the_guest": 0.79}, "lowest_empty_level": {"over_the_film's_valence_edge_eV": 4.11, "share_on_the_guest": 0.44}, "atoms_within_3.6_Å_of_the_guest_xyz": "O 1.80 -0.89 0.38; O -1.90 0.87 -0.33; P 1.89 -2.25 1.02; Si -3.12 0.04 0.47; O 0.59 -2.54 1.80; Si -2.01 1.88 -1.68; O -0.63 2.68 -1.70; O -3.04 -1.51 -0.03; O 0.95 3.00 1.49; O -2.93 0.23 2.05"}, "cell 3": {"from_its_crystal_eV": 2.49, "charge_correction_in_that_eV": 0.32, "film's_bonds_changed": {"broken": {"Si–O": 1}, "made": {"Si–O": 1}}, "neighbours_Å": "O 2.06, O 2.15", "guest's_Bader_charge_e": 0.61, "cell's_moment_μB": 0, "highest_filled_level": {"over_the_film's_valence_edge_eV": 0.39, "share_on_the_guest": 0.74}, "lowest_empty_level": {"over_the_film's_valence_edge_eV": 4.45, "share_on_the_guest": 0.35}, "atoms_within_3.6_Å_of_the_guest_xyz": "O -0.36 0.28 2.01; O 0.20 -0.16 -2.13; O -0.88 -2.76 0.43; O 0.42 2.88 0.34; O 2.27 1.29 -1.35; O 2.55 0.23 1.60; Si 1.36 0.97 -2.64; P -0.32 -0.77 3.07; O -2.91 -1.08 0.89; O -2.15 2.41 -0.02; Si -1.05 -0.92 -2.95; O -2.45 -0.65 -2.19; Si -2.08 -2.35 1.42; O 1.88 -2.90 0.32"}}}, "+2": {"mean_from_its_crystal_eV": {"r²SCAN": 6.05, "r²SCAN+rVV10": 5.94, "PBEsol": 5.98}, "mean_from_the_free_atom_eV": {"r²SCAN": 2.62, "r²SCAN+rVV10": 2.12, "PBEsol": 2.25, "HSE06": 2.65, "DD-PBE0": 2.08}, "r²SCAN_lowest_sites": {"cell 1": {"from_its_crystal_eV": 6.31, "charge_correction_in_that_eV": 1.46, "film's_bonds_changed": {"broken": {"Si–O": 1}, "made": {"Si–O": 1}}, "neighbours_Å": "O 1.95, O 2.00", "guest's_Bader_charge_e": 0.85, "cell's_moment_μB": 1.0, "guest's_Hirshfeld_moment_μB": 0.41, "highest_filled_level": {"over_the_film's_valence_edge_eV": -1.75, "share_on_the_guest": 0.52}, "lowest_empty_level": {"over_the_film's_valence_edge_eV": -1.06, "share_on_the_guest": 0.41}, "atoms_within_3.6_Å_of_the_guest_xyz": "O -1.36 -0.64 1.25; O 1.33 1.09 -1.02; Si -2.56 0.53 1.12; O -1.67 1.85 1.50; O 2.44 0.19 1.81; O -3.13 0.36 -0.39; O -0.88 -2.56 -1.68; P 1.11 2.27 -1.95; O -0.12 -3.27 0.71; O 0.59 1.62 2.91; O 2.90 -1.78 0.17; O -0.39 -0.55 -3.35"}, "cell 2": {"from_its_crystal_eV": 6.25, "charge_correction_in_that_eV": 1.46, "film's_bonds_changed": {"broken": {"Si–O": 1}, "made": {"Si–O": 2}}, "neighbours_Å": "O 2.02, O 2.03, O 2.38", "guest's_Bader_charge_e": 1.04, "cell's_moment_μB": 1.0, "guest's_Hirshfeld_moment_μB": 0.61, "lowest_empty_level": {"over_the_film's_valence_edge_eV": -0.86, "share_on_the_guest": 0.59}, "atoms_within_3.6_Å_of_the_guest_xyz": "O 0.81 -0.59 -1.75; O -0.78 0.64 1.77; O -1.56 -0.96 -1.52; O 2.81 -0.09 -0.23; O 0.41 -2.70 0.92; Si 2.46 -0.88 -1.63; Si -0.57 -1.01 -2.91; P -0.30 0.21 3.13; O -3.13 -0.81 0.55; O 0.47 -1.12 3.09; Si -3.13 -0.58 -1.05; O -1.63 2.76 -1.17"}, "cell 3": {"from_its_crystal_eV": 5.58, "charge_correction_in_that_eV": 1.48, "film's_bonds_changed": {"broken": {"Si–O": 1}, "made": {"Si–O": 1}}, "neighbours_Å": "O 2.05, O 2.13, O 2.19", "guest's_Bader_charge_e": 1.08, "cell's_moment_μB": 1.0, "guest's_Hirshfeld_moment_μB": 0.58, "lowest_empty_level": {"over_the_film's_valence_edge_eV": -0.33, "share_on_the_guest": 0.58}, "atoms_within_3.6_Å_of_the_guest_xyz": "O -1.25 -0.14 1.62; O 1.58 0.07 1.43; O 1.27 0.81 -1.60; O -0.75 -0.48 -2.48; O -0.53 2.64 0.05; Si 0.37 0.61 -3.01; P 2.46 1.30 1.46; P -1.23 -1.14 2.75; O -1.67 -2.81 0.05; O 1.03 -3.12 -0.03; Si 2.93 0.74 -1.35; O 0.15 -1.81 2.92; O 1.64 2.59 1.62; O 3.23 1.45 0.12"}}}, "+3": {"mean_from_its_crystal_eV": {"r²SCAN": 10.56, "r²SCAN+rVV10": 10.39, "PBEsol": 10.11}, "mean_from_the_free_atom_eV": {"r²SCAN": 7.13, "r²SCAN+rVV10": 6.57, "PBEsol": 6.37, "HSE06": 7.0, "DD-PBE0": 6.36}, "r²SCAN_lowest_sites": {"cell 1": {"from_its_crystal_eV": 10.96, "charge_correction_in_that_eV": 3.56, "film's_bonds_changed": {"broken": {"Si–O": 1}, "made": {"Si–O": 1}}, "neighbours_Å": "O 1.95, O 1.99, O 2.04, O 2.23", "guest's_Bader_charge_e": 1.3, "cell's_moment_μB": 0, "lowest_empty_level": {"over_the_film's_valence_edge_eV": -1.46, "share_on_the_guest": 0.43}, "atoms_within_3.6_Å_of_the_guest_xyz": "O 1.47 -0.90 -0.90; O -1.17 -0.95 -1.30; O 1.05 0.83 1.53; O -1.69 1.38 0.50; P 0.31 0.87 2.85; O -0.45 2.61 -1.42; P -1.87 -0.19 -2.44; Si -1.94 2.27 -0.95; Si 2.66 -1.82 -0.20; O -0.25 -2.63 1.93; O -2.53 1.10 -1.93; O -0.19 -0.46 3.36; O -0.90 1.86 2.82; P -2.28 1.78 1.99"}, "cell 2": {"from_its_crystal_eV": 10.41, "charge_correction_in_that_eV": 2.97, "film's_bonds_changed": {"broken": {"Si–O": 1}, "made": {"Si–O": 1}}, "neighbours_Å": "O 1.92, O 2.00, O 2.10, O 2.32", "guest's_Bader_charge_e": 1.29, "cell's_moment_μB": 0, "lowest_empty_level": {"over_the_film's_valence_edge_eV": -1.45, "share_on_the_guest": 0.44}, "atoms_within_3.6_Å_of_the_guest_xyz": "O -1.17 -0.57 1.41; O 1.58 -1.04 0.65; O 0.98 0.55 -1.77; O -1.32 1.40 -1.30; Si -0.46 0.79 -2.60; Si -0.63 -1.52 2.64; P 2.17 -2.24 -0.17; O 1.88 -1.94 -1.67; O -1.02 -0.64 -2.98; Si 2.15 -0.48 -2.41; O 0.54 -0.77 3.39"}, "cell 3": {"from_its_crystal_eV": 10.31, "charge_correction_in_that_eV": 3.33, "film's_bonds_changed": {"broken": {"Si–O": 2}, "made": {"Si–O": 2}}, "neighbours_Å": "O 1.92, O 2.02, O 2.10, O 2.16", "guest's_Bader_charge_e": 1.33, "cell's_moment_μB": 0, "lowest_empty_level": {"over_the_film's_valence_edge_eV": -1.41, "share_on_the_guest": 0.44}, "atoms_within_3.6_Å_of_the_guest_xyz": "O -1.44 0.95 0.84; O 1.51 0.45 1.26; O 1.79 -0.84 -0.69; O -1.33 -0.34 -1.67; P 2.69 -0.18 0.47; O -0.13 -2.96 0.04; O -0.43 1.94 -2.29; Si -1.92 0.68 2.40; Si -1.78 1.13 -2.41; Si -1.18 -1.85 -2.43; O 0.38 -2.19 -2.45; O -0.74 0.06 3.26; Si 1.85 -2.14 -1.83"}}}}, "run_times": ["the guest's starting places, by geometry alone, 3 runs: 8 to 10 s each on 4 vCPUs (AMD EPYC 9755).", "relaxations with a learned potential, and not DFT, 30 runs (111 atoms): 4 to 26 s each on one shared H100.", "relaxations at each charge, in r²SCAN at the searches' cutoff, in our DFT code, 3 runs (111 atoms): 125 to 158 s each on one H100.", "single points in r²SCAN, then r²SCAN+rVV10, then PBEsol, with the search for lower states, in our DFT code, 18 runs (110 to 111 atoms): 50 to 306 s each on 8 vCPUs (AMD EPYC, AMD EPYC 9755).", "single points in HSE06, then DD-PBE0, with the search for lower states, in our DFT code, 3 runs (110 atoms): 14 to 17 s each on one H200.", "single points in HSE06, then DD-PBE0, with the search for lower states, in our DFT code, 6 runs (111 atoms): 227 to 1,151 s each on 16 vCPUs (AMD EPYC 9755, Intel Xeon 6975P-C, Intel Xeon Platinum 8488C).", "single points in HSE06, then DD-PBE0, with the search for lower states, in our DFT code, 9 runs (111 atoms): 18 to 52 s each on one H100.", "relaxations of the film with the guest taken out, in r²SCAN at the searches' cutoff, in our DFT code, 3 runs (110 atoms): 296 to 359 s each on 4 vCPUs (AMD EPYC 9755).", "single points in r²SCAN, with the search for lower states, in our DFT code, 2 runs (110 atoms): 47 to 139 s each on 8 vCPUs (AMD EPYC 9755).", "the free atom in r²SCAN, in our DFT code (1 atoms): 26 s on 8 vCPUs (AMD EPYC).", "the free atom in r²SCAN+rVV10, in our DFT code (1 atoms): 33 s on 8 vCPUs (AMD EPYC).", "the free atom in PBEsol, in our DFT code (1 atoms): 16 s on 8 vCPUs (AMD EPYC).", "the free atom in HSE06, in our DFT code (1 atoms): 22 s on 8 vCPUs (AMD EPYC).", "the free atom in DD-PBE0, in our DFT code (1 atoms): 40 s on 8 vCPUs (AMD EPYC 9755).", "the guest's own crystal, relaxed in r²SCAN, in our DFT code (1 atoms): 10 s on 8 vCPUs (AMD EPYC).", "the guest's own crystal, relaxed in r²SCAN+rVV10, in our DFT code (1 atoms): 11 s on 8 vCPUs (AMD EPYC).", "the guest's own crystal, relaxed in PBEsol, in our DFT code (1 atoms): 8 s on 8 vCPUs (AMD EPYC)."]}